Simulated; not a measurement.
{"formula": "Na2VCl5", "space_group": "C2/m", "property": "magnetic ground state among collinear orders", "method": {"name": "r²SCAN+U+rVV10 (U = 1 eV on V)", "program": "dft", "known_error": "On oxides and halides with a U in our tests, it told rightly whether a magnet has a net moment or is an antiferromagnet in 158 of 184, missed measured ordered moments by 0.3 μB on average, and gave an order to 10 of 11 that really have none. Its competing phases and elements may have used any of our builds. Put on one zero, their energies agreed within 0.13 meV per atom in nine of ten, but about one magnetic run in fifty ended in another state."}, "notes": ["The moments are spins alone, and a site's is that within a sphere whose radius is about 0.4 of its atom's shortest bond.", "In our tests on five chlorides and bromides, the gap in r²SCAN with a U was up to 1.5 eV too narrow."], "caution": "Some of these results are doubtful; see the notes after them.", "structure": {"cell": {"a": 11.976, "b": 5.156, "c": 8.062, "beta": 127.39}, "sites": [["Na", "4i", 0.2029, 0, 0.7562], ["V", "2a", 0, 0, 0], ["Cl", "2b", 0, 0.5, 0], ["Cl", "4i", 0.0587, 0, 0.3348], ["Cl", "4i", 0.2415, 0, 0.1501]], "relaxed_in": "r²SCAN+U+rVV10 (U = 1 eV on V)", "starting_structure": "a calculated one from the Alexandria database"}, "values": {"magnetic_order": "antiferromagnetic", "kind_of_order_is_decided_in_this_method": true, "net_moment_μB_per_formula_unit": 0.0, "site_moments_μB": {"V": [1.75, -1.75]}, "list_of_orders": [{"order": "the ground state's order (spins opposed in all of the V–V pairs at 5.16 Å, half at 6.52 Å and half at 6.99 Å)", "energy_meV_per_magnetic_atom": -3.8}, {"order": "parallel spins", "energy_meV_per_magnetic_atom": 0}, {"order": "spins opposed in none of the V–V pairs at 5.16 Å, none at 6.52 Å and all at 6.99 Å", "energy_meV_per_magnetic_atom": 0.2}, {"order": "spins opposed in none of the V–V pairs at 5.16 Å, all at 6.52 Å and none at 6.99 Å", "energy_meV_per_magnetic_atom": 0.7}]}, "ground_state": {"method": "r²SCAN+U+rVV10", "program": "dft", "energy_above_hull_meV_per_atom": 62}, "notes_on_the_results": {"notes": ["By their coarse meshes of k-points, the list's energies can be several meV off.", "Spins are opposed in all of the V–V pairs at 5.16 Å and in half at 6.52 Å. The spins form alternating (1 1 −1) layers, 4.3 Å apart. The pairs that Cl bridges at over 140° are V–Cl–V at 5.16 Å (180°), all opposed.", "This is the lowest state found from ten collinear starts. The list's distances and energies, per V, are from rougher runs with fewer k-points, on the structure relaxed from parallel spins. With the full k-points, and relaxed only where that promised a gain, this state lies 3.7 meV per V below parallel spins. Relaxing this order promised next to no gain, so its structure is the one to which the parallel start relaxed. The list leaves out further states, from +1.1 up.", "The electrons with a U may settle in several states, and this is the lowest that a search found in this cell. A run that starts from free atoms' orbitals, with high parallel spins, ends instead in another insulating state. That lies 13 meV per atom above the lowest state that a search of the orbitals finds, with both on a starting guess that a learned potential had relaxed and DFT hadn't."]}}